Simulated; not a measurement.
{"formula": "Ba3Er2O5F2", "space_group": "I4/mmm", "property": "refractive index and optical absorption", "method": {"name": "r²SCAN by independent particles, moved to HSE06's gap, without excitons, local fields, phonons or spin–orbit coupling", "program": "our DFT code", "known_error": "We have no test with 4f electrons held in the core, and in our tests on 54 other crystals with direct gaps over 1.2 eV, it missed the refractive index measured below the gap by 3% on average."}, "notes": ["The 4f electrons of Er are held in the core, so every transition from or to them is missing, and the real crystal can absorb light below these onsets.", "The remaining notes are on the crystal's structure and ground state.", "Er is calculated as trivalent, with its 4f electrons held in the core, so their moment and levels are left out. Its PAW file is pslibrary's, regenerated with an added f projector that was set by agreement with VASP.", "The gap in r²SCAN is usually too narrow, but the 4f levels that are left out, above all Pr's and Tb's, can really lie inside a wide gap, and make the real one narrower still."], "structure": {"cell": {"a": 4.359, "c": 22.367}, "sites": [["Ba", "2a", 0, 0, 0], ["Ba", "4e", 0, 0, 0.1763], ["Er", "4e", 0, 0, 0.405], ["O", "2b", 0, 0, 0.5], ["O", "8g", 0, 0.5, 0.1065], ["F", "4e", 0, 0, 0.2961]], "relaxed_in": "r²SCAN", "starting_structure": "a calculated one from the Alexandria database"}, "values": {"refractive_index_at_long_wavelengths": 1.82, "electronic_permittivity": 3.33, "refractive_index_at_589_nm": 1.85, "refractive_index_at_589_nm_by_polarisation": {"across c": 1.86, "along c": 1.84}, "birefringence_at_long_wavelengths": 0.013, "birefringence_at_589_nm": 0.014, "abbe_number": 42, "onset_of_direct_absorption_at_1_per_μm_eV": 5.44, "onset_above_band_gap_eV": 0.23, "onset_of_direct_absorption_at_10_per_μm_eV": 6.42, "direct_absorption_at_589_nm_per_μm": 0, "efficiency_of_an_ideal_solar_cell_0.5_μm_thick_by_direct_absorption_percent": 0.0}, "ground_state": {"method": "r²SCAN", "program": "our DFT code", "energy_above_hull_meV_per_atom": 8, "magnetic_order_without_4f_moments": "none"}, "notes_on_the_results": {"notes": ["Every transition is moved up by 0.95 eV, which makes the least direct gap 5.22 eV, as in HSE06. That is also its band gap, to within 0.02 eV.", "The transition across r²SCAN's least direct gap, at Γ, is weak: its Kane energy 2|p|²/m is 0.88 eV, as a mean over polarisations (1.3 across c and 0.00 along c). That is summed over the 4 transitions within about 0.03 eV of the lowest. The first transition at that point whose mean Kane energy is 1 eV or more lies 0.87 eV higher.", "Some polarisation reaches 1 per μm at 5.32 eV, and at 5.83 eV all of them do, a spread of 0.51 eV. By axis, it is first reached at 5.32 eV across c and 5.83 eV along c.", "Up to 12 eV, the mean ε₂, smoothed by 0.1 eV, has peaks of 4.8 at 7.4 eV and 4.0 at 10.1 eV.", "The onsets share the error of HSE06's gap. In our tests on crystals other than halides to which it gave 4 to 6 eV, HSE06 missed 14 measured band gaps by 0.4 eV on average, nearly always too narrow, and 28 edges of absorption by as much, either way."]}, "run_times": {"this_property": ["Our DFT code, HSE06 single point with band energies (12 atoms, 25 k-points, bands at 4 k-points): 57 s on 16 vCPUs (Intel Xeon).", "Our DFT code, r²SCAN single point with independent-particle optics (12 atoms, 100 k-points, 50-point k-mesh for the optics, 116 bands, k·p interpolation between the k-points): 54 s on 4 vCPUs (Intel Xeon).", "Our DFT code, r²SCAN single point with independent-particle optics (12 atoms, 100 k-points, 1 k-point for the optics, 49 empty bands): 20 s on 4 vCPUs (Intel Xeon).", "Together these used 20 vCPU-minutes."]}}